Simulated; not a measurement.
{"formula": "CaBi2Ta2O9", "space_group": "Cmc2_1", "property": "point defect", "of": {"defect": "Bi vacancy"}, "method": {"name": "HSE06 supercell at one k-point, with the atoms held where r²SCAN left them after a search in PBEsol, and corrected for its size", "program": "VASP 6.6.1, with our DFT code for the band gap and the permittivities, and pydefect 0.10.1 for the correction", "known_error": "This sort of defect wasn't checked systematically, but donors' levels deeper than 0.1 eV were 0.3 eV from measured ones on average, and anion vacancies' 0.5 eV."}, "notes": ["Charges from +3 to −3 were calculated, in a supercell of 112 atoms whose images lie 11.0 Å apart. There, at one mean-value k-point, away from Γ, VASP relaxed 65 defect structures with PBEsol, and then, with r²SCAN, the best at each charge that the defect held. A relaxation stops, often at its first step in the second functional, once it is predicted to gain under 4 meV more in the first or 8 meV in the second, and that gain is counted. One that runs out of steps may have up to 50 meV left. The size correction (after Kumagai and Oba) uses a static permittivity of 55 to 68 by axis.", "At a charge of −1 or above, the vacancy's holes can bond the anions around it in many ways. So further starting structures brought those anions together, or moved one towards the empty site. The most promising new structures, if any, were also relaxed in r²SCAN, and count where it finds them clearly lower. A still lower one isn't ruled out.", "Each charge's spin was chosen at a k-point that splits degenerate levels, and in PBEsol unless another came close there, so a higher one may be the true one. Only the nearest neighbours are listed, so longer bonds may be left out.", "In such a compound of Bi and Ta, HSE06's gap may be too wide as well as too narrow, and the levels' depths err with it.", "The remaining notes are on the crystal's structure and ground state.", "With spin–orbit coupling a gap in r²SCAN is usually too narrow, so it needn't be nearer the real one than the gap without."], "caution": "Some of these results are doubtful; see the notes after them.", "values": {"host_band_gap_eV": 4.25, "stable_charges": [3, 2, 1, -3], "further_charges_may_be_stable": true, "transition_levels": [{"charges": "+3/+2", "above_valence_band_eV": 0.86, "below_conduction_band_eV": 3.4}, {"charges": "+2/+1", "above_valence_band_eV": 1.11, "below_conduction_band_eV": 3.14}, {"charges": "+1/-3", "above_valence_band_eV": 1.5, "below_conduction_band_eV": 2.75}]}, "structure": {"cell": {"a": 25.101, "b": 5.435, "c": 5.491}, "sites": [["Ca", "4a", 0, 0.2447, 0], ["Bi", "8b", 0.1989, 0.2213, 0.0418], ["Ta", "8b", 0.0815, 0.2525, 0.4659], ["O", "4a", 0, 0.3274, 0.4297], ["O", "8b", 0.0615, 0.0371, 0.7342], ["O", "8b", 0.0858, 0.4483, 0.1515], ["O", "8b", 0.1543, 0.1722, 0.4522], ["O", "8b", 0.251, 0.484, 0.2635]], "relaxed_in": "r²SCAN", "starting_structure": "a measured one from the Crystallography Open Database"}, "ground_state": {"method": "r²SCAN", "program": "our DFT code", "energy_above_hull_meV_per_atom": 0, "magnetic_order": "none"}, "notes_on_the_results": {"notes": ["VASP then ran HSE06 on eight of the defect's structures and on the perfect cell, with the atoms held. Those are the states that were stable in r²SCAN or might become so, and the hybrid hasn't tested any other charge. The valence-band top is the perfect cell's highest level, moved by r²SCAN's step from its k-point to the true top, and the gap of 4.3 eV is HSE06's by our DFT code. These values leave out spin–orbit coupling, which narrows the ground state's gap by 0.15 eV.", "As the Fermi level rises through the gap, the defect's charge goes from +3 to +2, then +1, then −3. (+3/+2) lies 0.86 eV above the valence-band top and 3.40 eV below the conduction-band bottom. (+2/+1) lies 1.11 eV above the valence-band top and 3.14 eV below the conduction-band bottom. (+1/−3) lies 1.50 eV above the valence-band top and 2.75 eV below the conduction-band bottom. It takes more than one electron at once (negative U), and there the charge 0 lies 0.37 eV higher, −1 lies 0.88 eV higher and −2 lies 0.75 eV higher.", "Counting from the valence-band top, the study from r²SCAN's energies, in the same gap, has (+3/+2) at 0.69 eV; (+2/+1) at 1.11 eV; (+1/−3) at 1.44 eV.", "At a charge of −3, its 6 nearest O (at first 2.17 to 2.57 Å away) move by 0.1 to 0.3 Å outwards. At a charge of +1, with two unpaired electrons and 96% of the atoms' spin on two O, one O atom nearby moves 1.4 Å towards the site, and then has 1 O at 1.22 Å, while one other O atom moves 0.8 Å towards the site. At a charge of +2, with one unpaired electron and 75% of the atoms' spin on two O, one O atom nearby moves 2.4 Å, into the empty site, and then has 2 O at 1.34 to 1.37 Å. At a charge of +3, one O atom nearby moves 1.9 Å, into the empty site, and then has 2 O at 1.40 to 1.46 Å, while one other O atom moves 1.6 Å towards the site, and 4 atoms have between them formed 3 O–O bonds of 1.40 to 1.46 Å.", "At a charge of 0, HSE06 leaves a force of 1.5 eV/Å, net of any in the perfect cell, on an atom of a localised state that misses being stable by 0.37 eV, so that state might gain up to some tenths of an eV by relaxing.", "The study in r²SCAN has these doubts, which the hybrid hasn't tested. With the Fermi level at the conduction-band bottom, Ca on Bi's site and a distant vacancy of Ca together cost 0.9 eV less, so there this vacancy may turn into such a pair.", "The remaining notes are on the crystal's structure and ground state.", "Learned potentials relaxed some other structures of this formula and put them higher, and DFT didn't calculate them, so one may still be lower.", "Without spin–orbit coupling, a wide gap in r²SCAN of an oxide of Bi is typically within about 10% of the measured edge of absorption."]}, "run_times": {"this_property": ["Our DFT code, r²SCAN single point (28 atoms, 36 k-points): 22 s on 4 vCPUs (AMD EPYC).", "Our DFT code, HSE06 single point with band energies (28 atoms, 20 k-points, bands at 2 k-points): 2.3 min on 16 vCPUs (AMD EPYC).", "Our DFT code, r²SCAN single point with band energies (28 atoms, 72 k-points, bands at 4 k-points): 21 s on 16 vCPUs (AMD EPYC).", "Our DFT code, r²SCAN DFPT Γ-point phonons, permittivity and Born charges with their ground state (28 atoms, 36 k-points, further k-points of its own for the field's response): 5.5 min on 4 vCPUs (Intel Xeon 6975P-C).", "Our DFT code, r²SCAN DFPT Γ-point phonons with their ground state (28 atoms, 100 k-points): 2.7 min on 16 vCPUs (AMD EPYC).", "pydefect, finite-size charge corrections, 86 runs: 2 to 8 s each on 4 vCPUs, summing to 4.0 min.", "Its runs, timed or not, include those on the perfect crystal, and the semilocal search for the defect's structures."]}}